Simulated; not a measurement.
{"formula": "Tl3ThBr7", "space_group": "Cm", "property": "core-level shift in X-ray photoemission", "of": {"line": "Th 4f", "reference": "thorium, in space group 225"}, "method": {"name": "r²SCAN without spin–orbit coupling, with a core electron taken out of one atom in a supercell of 44 atoms, and the valence electrons relaxed (ΔSCF). Our own script subtracts the reference crystal's result", "program": "VASP 6.6.1, with our DFT code and pydefect 0.10.1 for a charged supercell's images", "known_error": "Our only tests on halides were five lines of Cl, Br and I, whose shifts lay from 0.3 eV below rough measured ones to 1.7 above them, and in oxides with a gap most shifts were about 1 eV too high."}, "notes": ["The hole leaves the supercell charged. The screening part includes a correction of +0.43 eV for its periodic images, with the electrons' permittivity of 4.0 to 4.2 that our DFT code gives in r²SCAN.", "Counted from the valence band's top, as the known error's measurements of such crystals are too, a shift tells as much of that top as of the atom's charge. Counted from the Fermi level, as most spectra are, the line would lie higher by up to that top's real distance from the conduction band. The top is r²SCAN's, whose error differs between kinds of state, so a small shift between two crystals with unlike tops may be the functional's.", "A positive shift is a higher binding energy than the reference's. The initial-state part is from the level's depth in the ground state, and the screening part is positive where the hole is screened less well than in the reference. Satellites, vibrations and surfaces are left out.", "The level's depth is from the crystal's own cell, and the screening part from two runs of the supercell with the same settings, with the hole and without. There the hole's atom is a species of its own, and the others may have softer PAW files.", "The reference was calculated at its measured structure.", "The remaining notes are on the crystal's structure and ground state.", "Without spin–orbit coupling, the gap in r²SCAN+rVV10 of a halide of Tl or Pb is typically about 10% too narrow.", "With spin–orbit coupling a gap in r²SCAN+rVV10 is usually too narrow, so it needn't be nearer the real one than the gap without."], "caution": "The crystal's structure or ground state is in some doubt; see the notes after the results.", "values": {"binding_energy_from_the_valence_band_top_eV": 333.56, "binding_energy_shift_eV": 0.46, "initial_state_part_eV": -0.82, "screening_part_eV": 1.28, "counted_from": "the valence band's top", "reference_counted_from": "the Fermi level"}, "structure": {"cell": {"a": 11.266, "b": 9.731, "c": 8.947, "beta": 126.73}, "sites": [["Tl", "2a", 0, 0, 0], ["Tl", "4b", -0.008, 0.2962, 0.3848], ["Th", "2a", 0.4311, 0, 0.828], ["Br", "2a", 0.1172, 0, 0.471], ["Br", "2a", 0.2725, 0, -0.0172], ["Br", "2a", 0.6454, 0, 0.754], ["Br", "4b", 0.1308, 0.3172, 0.1431], ["Br", "4b", 0.3751, 0.2724, 0.6589]], "relaxed_in": "r²SCAN+rVV10", "starting_structure": "a calculated one from the Alexandria database"}, "ground_state": {"method": "r²SCAN+rVV10", "program": "our DFT code", "energy_above_hull_meV_per_atom": 48, "magnetic_order": "none"}, "notes_on_the_results": {"notes": ["The remaining notes are on the crystal's structure and ground state.", "The crystal's relaxation moved far from the starting structure."]}, "run_times": {"this_property": ["Our DFT code, r²SCAN DFPT permittivity and Born charges with their ground state (11 atoms, 24 k-points, further k-points of its own for the field's response): 45 s on 16 vCPUs (Intel Xeon).", "pydefect, image-charge correction: 2 s on 4 vCPUs (AMD EPYC).", "Its runs, timed or not, include those on its reference."]}}